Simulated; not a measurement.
{"formula": "Ba2MnAs2", "space_group": "Ibam", "property": "Raman spectrum", "method": {"name": "harmonic modes at Γ, from force constants by displacements in r²SCAN+rVV10", "program": "The DFT code, with our own scripts for the modes and their symmetries", "known_error": "In our tests on 11 magnets with a gap, ten of them with a U, half of 62 measured Raman lines were met within 1.2%, and nine in ten within 3.8%."}, "notes": ["Only a few kinds of bond are examined in naming a mode's motion, so it may also stretch others.", "At third order the DFT code takes a magnet only in a GGA without a U, whose gap is usually far too narrow, and the response may then be several times too large.", "The magnetic order has less symmetry than the atoms, and the modes are averaged over its domains, so any splitting that it causes is left out.", "Scattering by magnons is left out.", "The remaining notes are on the crystal's structure and ground state.", "Without a U, the gap in r²SCAN+rVV10 of a compound with moments on an open d shell can be several times too narrow.", "r²SCAN+rVV10 can choose the wrong magnetic order, or give one to a crystal that really has none."], "structure": {"cell": {"a": 6.999, "b": 13.451, "c": 6.474}, "sites": [["Ba", "8j", 0.1846, 0.3579, 0], ["Mn", "4a", 0, 0, 0.25], ["As", "8j", 0.2025, 0.1069, 0]], "relaxed_in": "r²SCAN+rVV10", "starting_structure": "a calculated one from the Alexandria database"}, "values": {"lines_allowed_by_symmetry": 15, "strongest_line_cm-1": null, "strongest_line_percent_of_area": null, "strongest_line_efficiency_1e-9_per_cm_per_sr": null, "total_efficiency_1e-9_per_cm_per_sr": null, "lines": [{"frequency_cm-1": 70, "symmetry": "B3g", "kinetic_energy_and_motion": "Ba 95%"}, {"frequency_cm-1": 73, "symmetry": "B1g", "kinetic_energy_and_motion": "Ba 68%, As 32%"}, {"frequency_cm-1": 76, "symmetry": "Ag", "kinetic_energy_and_motion": "Ba 96%"}, {"frequency_cm-1": 77, "symmetry": "B1g", "kinetic_energy_and_motion": "Ba 85%"}, {"frequency_cm-1": 89, "symmetry": "B1g", "kinetic_energy_and_motion": "As 62%, Ba 34%"}, {"frequency_cm-1": 92, "symmetry": "B2g", "kinetic_energy_and_motion": "Ba 95%"}, {"frequency_cm-1": 94, "symmetry": "Ag", "kinetic_energy_and_motion": "Ba 73%, As 27%"}, {"frequency_cm-1": 113, "symmetry": "B2g", "kinetic_energy_and_motion": "As 64%, Mn 36%"}, {"frequency_cm-1": 114, "symmetry": "Ag", "kinetic_energy_and_motion": "As 69%, Ba 31%"}, {"frequency_cm-1": 116, "symmetry": "B3g", "kinetic_energy_and_motion": "As 70%, Mn 28%"}, {"frequency_cm-1": 131, "symmetry": "B1g", "kinetic_energy_and_motion": "As 59%, Mn 30%"}, {"frequency_cm-1": 173, "symmetry": "Ag", "kinetic_energy_and_motion": "As 100%; stretches Mn–As"}, {"frequency_cm-1": 185, "symmetry": "B2g", "kinetic_energy_and_motion": "Mn 61%, As 34%; stretches Mn–As"}, {"frequency_cm-1": 190, "symmetry": "B3g", "kinetic_energy_and_motion": "Mn 70%, As 26%; stretches Mn–As"}, {"frequency_cm-1": 213, "symmetry": "B1g", "kinetic_energy_and_motion": "Mn 59%, As 38%; stretches Mn–As"}], "optical_modes_by_where_symmetry_allows_them": {"Raman": "4Ag + 5B1g + 3B2g + 3B3g", "infrared": "2B1u + 4B2u + 4B3u", "neither Raman nor infrared": "2Au"}}, "ground_state": {"method": "r²SCAN+rVV10", "program": "dft", "energy_above_hull_meV_per_atom": 0, "magnetic_order": "antiferromagnetic"}, "notes_on_the_results": {"notes": ["The run for the Raman lines' strengths gave no result.", "A separate calculation of its harmonic spectrum, by frozen waves, found no imaginary mode at its own wavevectors."]}, "run_times": {"this_property": ["r²SCAN+rVV10 finite-difference Γ-point phonons with their ground state (20 atoms, 50 k-points, spin-polarised): 14 min on 16 vCPUs (Intel Xeon).", "PBEsol single point (20 atoms, 25 k-points, spin-polarised): 24 s on 4 vCPUs (Intel Xeon).", "PBEsol DFPT Raman tensors and χ⁽²⁾ with their ground state, stopped by an error (20 atoms, 4×4×4 k-mesh, spin-polarised): 38 min on 16 vCPUs (Intel Xeon).", "Together these used 14 vCPU-hours."]}}